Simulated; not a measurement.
{"formula": "Mg3HgS4", "space_group": "Pmn2_1", "property": "Seebeck coefficient against doping and temperature", "of": {"carriers": "holes"}, "method": {"name": "Boltzmann equation at a constant relaxation time, on r²SCAN's bands with spin–orbit coupling", "program": "The DFT code and BoltzTraP2 26.3.1", "known_error": "In our only tests with gaps over 1 eV in r²SCAN, on three oxides and TiCoSb, whose gaps reach 2.2 eV, it fell short of all 14 measured coefficients, typically by a third. Our checks add no k-points between the lines that a note describes, so a value can occasionally be off by several times what they show, above all where many bands cross near an edge, as in a supercell."}, "notes": ["Each mass is that of one parabolic band with as many holes and the same conductivity or Seebeck coefficient.", "The values without an axis are for grains of all orientations side by side.", "While one sign of carrier conducts, the coefficient depends on how the relaxation time changes with energy, and not on its length. The second set of values has scattering in proportion to the density of states, which in doped crystals missed measurements by more, nearly always falling short, and sometimes had the wrong sign.", "Doping only moves the Fermi level in the static crystal's bands, which is crude at 10²¹ per cm³. Phonon drag and polarons are left out, and whether the crystal can be so doped or so heated isn't calculated.", "The remaining notes are on the crystal's structure and ground state.", "The gap in r²SCAN is typically 20 to 30% too narrow, by our tests."], "caution": "Some of these results are doubtful; see the notes after them.", "structure": {"cell": {"a": 8.114, "b": 7.025, "c": 6.585}, "sites": [["Mg", "2a", 0, 0.1684, 0], ["Mg", "4b", 0.2501, 0.6662, 0.0005], ["Hg", "2a", 0, 0.8333, 0.4975], ["S", "2a", 0, 0.1791, 0.6277], ["S", "2a", 0, 0.8351, 0.1064], ["S", "4b", 0.2413, 0.3389, 0.1282]], "relaxed_in": "r²SCAN", "starting_structure": "a calculated one from the Alexandria database"}, "values": {"net_doping_per_cm3": [1e+18, 1e+19, 1e+20, 1e+21], "seebeck_coefficient_microvolt_per_K": {"300 K": [626, 430, 248, 109], "600 K": [748, 550, 355, 174], "900 K": [801, 602, 405, 213]}, "seebeck_coefficient_with_scattering_by_density_of_states_microvolt_per_K": {"300 K": [523, 327, 150, 59], "600 K": [654, 456, 264, 106], "900 K": [723, 525, 329, 149]}, "seebeck_coefficient_by_axis_microvolt_per_K": {"a": {"300 K": [600, 404, 225, 104], "600 K": [738, 540, 346, 174], "900 K": [797, 599, 402, 212]}, "b": {"300 K": [661, 464, 275, 113], "600 K": [760, 561, 364, 176], "900 K": [806, 607, 410, 216]}, "c": {"300 K": [655, 458, 270, 112], "600 K": [757, 559, 362, 174], "900 K": [802, 604, 406, 212]}}, "conductivity_over_relaxation_time_1e18_per_ohm_m_s": {"300 K": [0.014, 0.14, 1.4, 12], "600 K": [0.012, 0.12, 1.2, 11], "900 K": [0.0099, 0.099, 0.98, 9.2]}, "conductivity_over_relaxation_time_by_axis_1e18_per_ohm_m_s": {"a": {"300 K": [0.024, 0.23, 2.1, 16], "600 K": [0.017, 0.17, 1.6, 14], "900 K": [0.013, 0.13, 1.3, 12]}, "b": {"300 K": [0.0081, 0.081, 0.83, 8.9], "600 K": [0.008, 0.08, 0.8, 7.7], "900 K": [0.0069, 0.069, 0.69, 6.6]}, "c": {"300 K": [0.011, 0.11, 1.2, 12], "600 K": [0.011, 0.11, 1.1, 10], "900 K": [0.0093, 0.093, 0.92, 8.7]}}, "fermi_level_below_the_valence_band_top_eV": {"300 K": [-0.12, -0.06, 0.01, 0.11], "600 K": [-0.31, -0.19, -0.07, 0.08], "900 K": [-0.53, -0.35, -0.17, 0.03]}, "conductivity_mass_in_electron_masses": {"300 K": [2.0, 2.0, 2.1, 2.3], "600 K": [2.4, 2.4, 2.4, 2.6], "900 K": [2.8, 2.8, 2.9, 3.1]}, "seebeck_mass_in_electron_masses": {"300 K": [2.8, 2.8, 3.1, 4.0], "600 K": [3.6, 3.6, 3.7, 3.8], "900 K": [3.6, 3.6, 3.6, 3.6]}, "highest_power_factor_over_relaxation_time_1e10_W_per_m_K2_s": {"300 K": 14, "600 K": 33, "900 K": 42}, "doping_at_that_power_factor_per_cm3": {"300 K": 9e+20, "600 K": 1e+21, "900 K": 1e+21}, "seebeck_coefficient_at_that_power_factor_microvolt_per_K": {"300 K": 117, "600 K": 174, "900 K": 213}, "gap_of_these_bands_eV": 2.66}, "ground_state": {"method": "r²SCAN", "program": "dft", "energy_above_hull_meV_per_atom": 29, "magnetic_order": "none"}, "notes_on_the_results": {"notes": ["The bands have a gap of 2.66 eV, against a gap of 2.67 eV without spin–orbit coupling.", "Within 0.3 eV of their top, the valence bands have maxima at Γ (one valley), at Γ (one valley, 0.04 eV lower), at Γ (one valley, 0.07 eV lower), at the zone-boundary point k = (0, 0.5, 0) (one valley, with one spin, 0.19 eV lower) and further off at other points. Here k is in the reciprocal axes of the conventional cell. Valleys with a barrier of under 15 meV between them count as one. Where the coupling parts the spins, a valley that is named for a point may lie beside it. Where two bands cross, the interpolation can make the crossing look like a valley.", "The sums count the calculated bands' states within 1.2 eV of the band edges, with BoltzTraP2's limit on the Fermi function's argument (fd._FD_XMAX) set to 60. For the second set, our script finds the mean squared velocity at each energy in bins of 0.005 meV, on up to eight randomly shifted k-meshes.", "BoltzTraP2 interpolated the bands from 344 k-points that symmetry leaves distinct, and misses further points near the edges by about 1 meV. The crystal's lattice planes lie up to 8.1 Å apart, so each k-point near a band edge was put on a line of 12 across the zone, at right angles to those planes. As a check, the sums were repeated with lines of half as many, and with a Fourier series that is smoother from one line to the next, each time with other random shifts. That changes the given tables of Seebeck coefficients and conductivities by 4% or less, with a coefficient's size taken as at least 86 μV/K and at most 500.", "The highest power factor is sought among the dopings of 10¹⁷ to 10²¹ per cm³ that give the coefficient the carriers' own sign, and leave the Fermi level within 0.5 eV of the gap. At 600 and 900 K it is still rising at one of those limits."]}, "run_times": {"this_property": ["r²SCAN+SOC single point with band energies, 4 runs (16 atoms, 36 k-points): from 24 s (bands at 29 k-points) to 5.2 min (bands at 244 k-points) on 16 vCPUs, summing to 7.2 min.", "BoltzTraP2, band interpolation and Boltzmann transport, 3 runs (16 atoms, 28 bands): from 20 s (225 irreducible k-points) to 29 s (344 irreducible k-points) on 4 vCPUs (AMD EPYC), summing to 70 s.", "BoltzTraP2, band interpolation and search for valleys (16 atoms, 28 bands, 106 irreducible k-points): 3 s on 4 vCPUs (Intel Xeon).", "Together these used 2.0 vCPU-hours."]}}